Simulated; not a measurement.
{"series": "Responses to fields and strains: Hf0.5Zr0.5O2 with 2n La on cation sites, n Ti on cation sites and n anion vacancies, in a cell of 32 formula units, stress-free", "what_changes": "the number n", "about": "These values are gathered from the members' own records, and the series may have further members that aren't given here. A pair of members is compared in the methods that have both. The methods disagree on it if two put it in opposite orders, each by more than any stated margin, and it's otherwise too close to tell if one is within that margin. Signs are counted likewise. A percentage is null where the mean size is within the margin. Agreement between methods doesn't show that they're right.", "quantities": [{"quantity": "the polar phase's mean static permittivity", "methods_and_checks": ["DFT, for one domain at 0 K, from structures that the learned potential PET-MAD proposed. Each functional has its own relaxations. Against measurements, the static permittivity of stress-free cells in r²SCAN+rVV10 had errors of −31 to +145% (8 values) in HfO2 and its alloys and −11 to +27% (6 values) in ZrO2 and its alloys."], "members": [{"member": "n = 0 (Hf16Zr16O64)", "r²SCAN+rVV10": 22.9, "r²SCAN": 23.6, "PBEsol": 24.2, "LDA": 22.7, "HSE06": 22.7}, {"member": "n = 1 (Zr15Hf14La2TiO63)", "r²SCAN+rVV10": 25.1, "r²SCAN": 26.1, "PBEsol": 26.6, "LDA": 24.9, "HSE06": 25.1}, {"member": "n = 2 (Hf13Zr13La4Ti2O62)", "note": "In LDA the polar cell lies 29% of the way from the pure phase to the tetragonal phase, so its piezoelectric constants can be far from an undistorted one's.", "r²SCAN+rVV10": 26.1, "r²SCAN": 26.1, "PBEsol": 27.3, "LDA": 26.3, "HSE06": 25.0}], "agreement": {"margin": 0.2, "all methods": {"on_each_member's_sign": {"agree": 3, "disagree": 0}, "on_each_pair's_order": {"agree": 2, "disagree": 0, "too_close_to_tell": 1}}, "r²SCAN against r²SCAN+rVV10": {"on_each_member's_sign": {"agree": 3, "disagree": 0}, "on_each_pair's_order": {"agree": 2, "disagree": 0, "too_close_to_tell": 1}, "mean_difference": 0.567, "mean_absolute_difference_as_percent_of_the_mean_size": 2.3, "mean_absolute_difference_in_changes_between_members_as_percent_of_their_mean_size": 31.2}, "PBEsol against r²SCAN+rVV10": {"on_each_member's_sign": {"agree": 3, "disagree": 0}, "on_each_pair's_order": {"agree": 3, "disagree": 0}, "mean_difference": 1.33, "mean_absolute_difference_as_percent_of_the_mean_size": 5.4, "mean_absolute_difference_in_changes_between_members_as_percent_of_their_mean_size": 9.4}, "LDA against r²SCAN+rVV10": {"on_each_member's_sign": {"agree": 3, "disagree": 0}, "on_each_pair's_order": {"agree": 3, "disagree": 0}, "mean_difference": -0.0667, "mean_absolute_difference_as_percent_of_the_mean_size": 0.8, "mean_absolute_difference_in_changes_between_members_as_percent_of_their_mean_size": 12.5}, "HSE06 against r²SCAN+rVV10": {"on_each_member's_sign": {"agree": 3, "disagree": 0}, "on_each_pair's_order": {"agree": 2, "disagree": 0, "too_close_to_tell": 1}, "mean_difference": -0.433, "mean_absolute_difference_as_percent_of_the_mean_size": 1.8, "mean_absolute_difference_in_changes_between_members_as_percent_of_their_mean_size": 34.4}}}, {"quantity": "the polar phase's e33, in C/m²", "methods_and_checks": ["DFT, for one domain at 0 K, from structures that the learned potential PET-MAD proposed. Each functional has its own relaxations. Signs are for an axis along the polarisation, as counted from the fluorite structure. This quantity wasn't checked against measurements in HfO2 or ZrO2."], "members": [{"member": "n = 0 (Hf16Zr16O64)", "r²SCAN+rVV10": -1.52, "r²SCAN": -1.37, "PBEsol": -1.44, "LDA": -1.61, "HSE06": -1.35}, {"member": "n = 1 (Zr15Hf14La2TiO63)", "r²SCAN+rVV10": -1.63, "r²SCAN": -1.57, "PBEsol": -1.49, "LDA": -1.66, "HSE06": -1.51}, {"member": "n = 2 (Hf13Zr13La4Ti2O62)", "note": "In LDA the polar cell lies 29% of the way from the pure phase to the tetragonal phase, so its piezoelectric constants can be far from an undistorted one's.", "r²SCAN": -0.29, "PBEsol": -0.02, "LDA": 0.13, "HSE06": -0.46}]}, {"quantity": "the polar phase's d33 with its plane clamped, in pm/V", "methods_and_checks": ["DFT, for one domain at 0 K, from structures that the learned potential PET-MAD proposed. Each functional has its own relaxations. Signs are for an axis along the polarisation, as counted from the fluorite structure. This quantity wasn't checked against measurements in HfO2 or ZrO2."], "members": [{"member": "n = 0 (Hf16Zr16O64)", "r²SCAN+rVV10": -3.88, "r²SCAN": -3.48, "PBEsol": -3.82, "LDA": -4.16, "HSE06": -3.32}, {"member": "n = 1 (Zr15Hf14La2TiO63)", "r²SCAN+rVV10": -4.63, "r²SCAN": -4.49, "PBEsol": -4.34, "LDA": -4.64, "HSE06": -4.19}, {"member": "n = 2 (Hf13Zr13La4Ti2O62)", "note": "In LDA the polar cell lies 29% of the way from the pure phase to the tetragonal phase, so its piezoelectric constants can be far from an undistorted one's.", "r²SCAN": -0.9, "PBEsol": -0.04, "LDA": 0.45, "HSE06": -1.41}]}, {"quantity": "the tetragonal phase's mean static permittivity", "methods_and_checks": ["DFT, for one domain at 0 K, from structures that the learned potential PET-MAD proposed. Each functional has its own relaxations. Against measurements, the static permittivity of stress-free cells in r²SCAN+rVV10 had errors of −31 to +145% (8 values) in HfO2 and its alloys and −11 to +27% (6 values) in ZrO2 and its alloys."], "members": [{"member": "n = 0 (Hf16Zr16O64)", "r²SCAN+rVV10": 60.2, "r²SCAN": 77.3, "PBEsol": 63.4, "LDA": 46.2, "HSE06": 62.9}, {"member": "n = 1 (Zr15Hf14La2TiO63)", "note": "In every method the tetragonal cell has distorted with the cell's own period, and only 67 to 75% of the Hf and Zr that could have eight bonds keep them. That can halve its permittivity.", "r²SCAN+rVV10": 44.4, "r²SCAN": 55.5, "PBEsol": 43.7, "LDA": 36.1, "HSE06": 42.2}, {"member": "n = 2 (Hf13Zr13La4Ti2O62)", "note": "In every method the tetragonal cell has distorted with the cell's own period, and only 31 to 41% of the Hf and Zr that could have eight bonds keep them. That can halve its permittivity.", "r²SCAN+rVV10": 28.0, "r²SCAN": 29.2, "PBEsol": 29.6, "LDA": 29.1, "HSE06": 28.8}], "agreement": {"margin": 0.5, "all methods": {"on_each_member's_sign": {"agree": 3, "disagree": 0}, "on_each_pair's_order": {"agree": 3, "disagree": 0}}, "r²SCAN against r²SCAN+rVV10": {"on_each_member's_sign": {"agree": 3, "disagree": 0}, "on_each_pair's_order": {"agree": 3, "disagree": 0}, "mean_difference": 9.8, "mean_absolute_difference_as_percent_of_the_mean_size": 22.2, "mean_absolute_difference_in_changes_between_members_as_percent_of_their_mean_size": 49.4}, "PBEsol against r²SCAN+rVV10": {"on_each_member's_sign": {"agree": 3, "disagree": 0}, "on_each_pair's_order": {"agree": 3, "disagree": 0}, "mean_difference": 1.37, "mean_absolute_difference_as_percent_of_the_mean_size": 4.1, "mean_absolute_difference_in_changes_between_members_as_percent_of_their_mean_size": 12.1}, "LDA against r²SCAN+rVV10": {"on_each_member's_sign": {"agree": 3, "disagree": 0}, "on_each_pair's_order": {"agree": 3, "disagree": 0}, "mean_difference": -7.07, "mean_absolute_difference_as_percent_of_the_mean_size": 17.6, "mean_absolute_difference_in_changes_between_members_as_percent_of_their_mean_size": 46.9}, "HSE06 against r²SCAN+rVV10": {"on_each_member's_sign": {"agree": 3, "disagree": 0}, "on_each_pair's_order": {"agree": 3, "disagree": 0}, "mean_difference": 0.433, "mean_absolute_difference_as_percent_of_the_mean_size": 4.3, "mean_absolute_difference_in_changes_between_members_as_percent_of_their_mean_size": 15.2}}}, {"quantity": "the monoclinic phase's mean static permittivity", "methods_and_checks": ["DFT, for one domain at 0 K, from structures that the learned potential PET-MAD proposed. Each functional has its own relaxations. Against measurements, the static permittivity of stress-free cells in r²SCAN+rVV10 had errors of −31 to +145% (8 values) in HfO2 and its alloys and −11 to +27% (6 values) in ZrO2 and its alloys."], "members": [{"member": "n = 0 (Hf16Zr16O64)", "r²SCAN+rVV10": 18.5, "r²SCAN": 18.8, "PBEsol": 19.4, "LDA": 18.5, "HSE06": 18.1}, {"member": "n = 1 (Zr15Hf14La2TiO63)", "r²SCAN+rVV10": 19.6, "r²SCAN": 20.1, "PBEsol": 20.5, "LDA": 19.3, "HSE06": 19.4}, {"member": "n = 2 (Hf13Zr13La4Ti2O62)", "r²SCAN+rVV10": 21.8, "r²SCAN": 22.4, "PBEsol": 23.0, "LDA": 21.9, "HSE06": 21.5}], "agreement": {"margin": 0.2, "all methods": {"on_each_member's_sign": {"agree": 3, "disagree": 0}, "on_each_pair's_order": {"agree": 3, "disagree": 0}}, "r²SCAN against r²SCAN+rVV10": {"on_each_member's_sign": {"agree": 3, "disagree": 0}, "on_each_pair's_order": {"agree": 3, "disagree": 0}, "mean_difference": 0.467, "mean_absolute_difference_as_percent_of_the_mean_size": 2.3, "mean_absolute_difference_in_changes_between_members_as_percent_of_their_mean_size": 9.1}, "PBEsol against r²SCAN+rVV10": {"on_each_member's_sign": {"agree": 3, "disagree": 0}, "on_each_pair's_order": {"agree": 3, "disagree": 0}, "mean_difference": 1.0, "mean_absolute_difference_as_percent_of_the_mean_size": 5.0, "mean_absolute_difference_in_changes_between_members_as_percent_of_their_mean_size": 9.1}, "LDA against r²SCAN+rVV10": {"on_each_member's_sign": {"agree": 3, "disagree": 0}, "on_each_pair's_order": {"agree": 3, "disagree": 0}, "mean_difference": -0.0667, "mean_absolute_difference_as_percent_of_the_mean_size": 0.7, "mean_absolute_difference_in_changes_between_members_as_percent_of_their_mean_size": 12.1}, "HSE06 against r²SCAN+rVV10": {"on_each_member's_sign": {"agree": 3, "disagree": 0}, "on_each_pair's_order": {"agree": 3, "disagree": 0}, "mean_difference": -0.3, "mean_absolute_difference_as_percent_of_the_mean_size": 1.5, "mean_absolute_difference_in_changes_between_members_as_percent_of_their_mean_size": 6.1}}}]}